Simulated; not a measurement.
{"material": "amorphous Nb₇₈Ga₁₅Ti₇ oxide", "nominal_atomic_percent": {"Ga": 4.52, "Nb": 23.53, "O": 69.83, "Ti": 2.11}, "how_its_cells_were_made": "The learned potential PET-MAD-S 1.6 cooled 6 melts of about 100 atoms (starting temperature 3200 to 3700 K) at 71 to 81 K/ps, with its pressure corrected to DFT's, to 45% of their starting temperature, and then to 300 K in a few ps. VASP, in r²SCAN+rVV10 without spin, then relaxed each glass's atoms and volume at 0 K. Springs kept the hot anions from pairing. So fast a quench leaves more disorder than a real glass has, and the composition may really crystallise or unmix.", "cell": "Number 4 of 6. One cell's values scatter about the glass's.", "atoms_in_the_cell": {"Ga": 4, "Nb": 24, "O": 70, "Ti": 2}, "structure": {"method": "A learned potential's quench, last relaxed in r²SCAN+rVV10 by our DFT code.", "cubic_cell_side_angstrom": 11.228, "positions_angstrom": {"Ga": [[8.64, 2.79, 7.9], [7.05, 3.79, 10.59], [0.53, 10.92, 5.42], [4.98, 6.15, 4.95]], "Nb": [[1.33, 2.28, 3.36], [2.16, 8.0, 5.28], [5.28, 5.92, 8.23], [10.9, 0.48, 8.8], [8.57, 9.49, 4.93], [7.62, 0.45, 9.68], [5.22, 9.79, 5.48], [11.21, 4.28, 8.27], [8.76, 6.33, 9.4], [4.71, 2.43, 1.78], [7.28, 11.21, 2.05], [9.67, 9.37, 11.13], [1.4, 4.53, 0.35], [9.55, 4.8, 1.35], [3.08, 1.18, 10.03], [5.85, 5.57, 1.99], [2.81, 3.93, 6.32], [5.4, 1.62, 7.24], [10.06, 1.69, 1.24], [10.4, 4.12, 4.95], [3.26, 8.92, 8.47], [1.94, 9.37, 0.54], [5.15, 8.48, 2.18], [10.0, 7.08, 6.46]], "O": [[8.98, 0.76, 8.21], [4.07, 2.03, 8.67], [3.27, 8.63, 1.6], [10.97, 5.83, 0.88], [6.76, 8.92, 5.86], [5.94, 9.9, 1.34], [0.39, 11.19, 7.21], [8.95, 0.8, 2.48], [5.93, 5.89, 6.53], [1.2, 3.73, 4.98], [10.6, 2.85, 3.55], [10.98, 3.41, 0.68], [1.25, 1.24, 9.58], [10.84, 10.03, 9.61], [3.42, 10.74, 9.25], [4.56, 7.62, 8.8], [11.18, 5.23, 6.54], [0.22, 7.65, 5.56], [1.6, 4.12, 2.43], [9.28, 7.59, 10.78], [0.54, 1.21, 2.01], [1.4, 1.13, 4.77], [4.02, 2.59, 6.11], [8.69, 3.06, 1.31], [4.65, 9.57, 3.71], [10.49, 2.6, 8.7], [2.2, 8.6, 10.1], [4.09, 7.76, 5.46], [3.42, 5.09, 4.91], [6.48, 5.35, 4.0], [1.83, 9.72, 4.84], [1.5, 3.38, 7.6], [3.17, 1.96, 2.74], [6.67, 7.64, 3.02], [5.44, 6.89, 0.81], [8.56, 9.8, 1.3], [0.1, 9.26, 0.96], [4.07, 9.86, 6.97], [8.21, 9.94, 9.89], [7.84, 5.76, 1.91], [8.93, 5.79, 5.48], [1.9, 6.92, 3.74], [9.11, 8.71, 6.66], [7.29, 10.44, 3.86], [8.45, 5.04, 10.85], [7.22, 6.85, 8.71], [10.07, 10.56, 4.84], [2.46, 3.17, 11.03], [9.12, 4.67, 8.33], [0.74, 5.04, 9.76], [3.62, 5.1, 7.62], [9.54, 3.07, 6.14], [4.46, 1.55, 0.18], [7.16, 0.74, 0.26], [5.62, 0.41, 5.79], [4.33, 4.29, 2.45], [6.05, 3.86, 0.89], [9.04, 7.97, 4.04], [6.01, 1.42, 2.61], [2.39, 11.09, 0.35], [9.68, 5.19, 3.31], [6.13, 0.36, 8.56], [2.54, 5.91, 1.01], [5.89, 4.63, 9.39], [6.85, 2.68, 7.15], [4.44, 6.6, 3.09], [9.84, 0.71, 10.91], [2.08, 8.1, 7.3], [10.27, 6.92, 8.34], [7.82, 2.49, 9.63]], "Ti": [[2.76, 5.57, 2.81], [8.07, 6.33, 3.73]]}}, "density": {"method": "The volume that VASP's r²SCAN+rVV10 gave after the learned potential's quench.", "known_error": "It was 4% from the measured density (root mean square) in 45 oxide glasses and dense films.", "g_per_cm3": 4.37}, "thermal_conductivity": {"method": "Calculated by the harmonic theory of Allen and Feldman, in r²SCAN+rVV10 without spin, by our plane-wave PAW DFT code. That relaxed the cell's atoms again at its volume, to 0.003 eV/Å, and found its force constants by perturbation theory, at 500 eV and Γ. They were interpolated to 4×4×4 wavevectors, with the long-ranged forces of the Born charges. A mode's diffusivity sums its couplings to the others by the heat flux, and we gave that sum's delta function a Gaussian's standard deviation of 1.1 meV, which is four spacings of the lower half of the modes. The modes have Bose–Einstein statistics, and the structure is frozen at every temperature. Anharmonicity, the long free paths of sound waves, any electrons' heat and a film's interfaces are left out.", "known_error": "It usually reads low, and it failed its check on films. For about 55 bulk oxide glasses at room temperature, it gave a median 0.8 of the measured value, and 0.65 to 1.1 for eight in ten. About a quarter of those were measured as diffusivities, which we multiplied by our own heat capacities. For 19 oxide and nitride films the median was 0.8 too, but that range was 0.5 to 1.6, and it predicted the changes between one laboratory's films no better than assuming none. In–Zn and In–Ga–Zn oxides read 0.45 to 0.75, and no oxide of Hf or Zr could be checked. Other temperatures are nearly unchecked, and the cold values can be much lower still, as Si₃N₄'s was at 100 K.", "at_300_k_w_per_m_k": 0.756, "along_x_y_and_z_at_300_k_w_per_m_k": [0.833, 0.654, 0.782], "by_temperature_w_per_m_k": {"100 K": 0.413, "150 K": 0.548, "200 K": 0.642, "250 K": 0.708, "300 K": 0.756, "400 K": 0.819, "500 K": 0.856, "600 K": 0.879}}, "dielectric_response": {"method": "Perturbation theory in r²SCAN+rVV10 by our DFT code, on a shifted 2×2×2 mesh, with the ions' part from the harmonic modes at Γ. One soft mode can dominate that part in a cell.", "known_error": "These weren't themselves checked against measurements. In 356 oxide cells both constants were a median 2% above those of a method in VASP, whose static constant erred by about 25% against measured oxides. That one was 1.6 to 1.8 times too high for five of nine films with much La or Zr, and only 0.4 to 0.6 of the four highest measured constants, those of Nb₂O₅, SrTa₂O₆, LaLuO₃ and a bismuth borate.", "electronic_dielectric_constant": 4.44, "static_dielectric_constant": 23.2, "mean_born_charges_e": {"Ga": 3.62, "Nb": 6.11, "O": -2.45, "Ti": 5.17}}, "run_times": ["r²SCAN+rVV10 relaxation, perturbation theory with a field and Allen–Feldman sums in our DFT code (100 atoms): 576 s on 16 vCPUs (AMD EPYC)."]}